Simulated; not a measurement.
{"material": "amorphous Mg₀.₇Y₀.₃O₁.₁₅ on 4H-SiC", "family": "amorphous insulators on GaN and silicon carbide", "design": {"channel": "4H-SiC", "host": "Mg", "guest": "Y", "share": 0.3, "nitrogen": 0}, "what": "one periodic stack of amorphous Mg₀.₇Y₀.₃O₁.₁₅ and 4H-SiC(0001), with two interfaces", "formula": "Mg37Y16C120H24O73Si120", "method": "Quenched from the melt with the learned potential PET-MAD, and partly relaxed in r²SCAN with the channel's inner planes held. The barriers use this stack's line-up, HSE06 edges for the channel, and dielectric-dependent PBE0 edges for the vibrating glass. The channel is two mirrored halves, whose backs are capped with hydrogen and face each other across a gap.", "check_against_measurements": {"summary": "Barriers for holes were compared with 18 photoemission values from three groups, mostly of simple oxides on GaN. A change of insulator within one group's values was 0.63 eV off, against 1.03 eV for predicting no change, but among the metal oxides alone it was hardly better than predicting no change. Barriers for electrons failed the same check (1.6 eV off, no better than no change), and oxynitrides, the interface's own dipole and the other properties are unchecked.", "properties": {"barrier for holes": {"bar": "missed, with an error in a change of 0.63 eV, where 0.5 was allowed and predicting no change gives 1.03", "least_change_taken_as_resolved": "0.65 eV"}}, "failed": {"barrier for electrons": "an error in a change of 1.63 eV, against a bar of 0.50 and 1.60 for predicting no change"}}, "known_limit": "Against 12 measured cases on GaN and SiC, ten of this method's conduction edges were within about 0.8 eV, as often high as low. MgO's was about 3 eV too low, and that of an oxide of Al and Ti 1.5 eV too high. So a change in the barrier for electrons between insulators was no better than predicting none.", "caveats": ["By our own rule, a cell is partly crystallised if its cations' strongest Bragg peak is over half a perfect crystal's. Glassy ones have 0.15 to 0.4 of it, and some lie between.", "The hybrid's gaps of these glasses can miss those of real films by about 2 eV either way. Silica's is 9.9 eV against a measured 8.9 (Afanas'ev and Stesmans, 2000), and MgO's barriers on GaN are 2.3 eV for holes and 0.1 for electrons, against a measured 1.2 and 2.8 (Supardan and colleagues, 2019)."], "why_null": "On GaN, this method put the conduction edge about 3 eV too low for MgO, and 1.5 eV too high for an oxide of Al and Ti, so it gives no barrier for electrons for insulators like those.", "quench_ps": 13.8, "partly_crystallised": false, "strongest_bragg_peak_of_the_cations": 0.422, "barriers_ev": {"electrons": null, "holes": 2.632}, "r2scan_gap_at_one_k_point_ev": 2.533, "largest_force_left_ev_angstrom": 0.111, "structure_from_learned_potential": {"lattice_angstrom": [[9.228, 5.328, 0.0], [-9.228, 5.328, 0.0], [0.0, 0.0, 45.853]], "sites_fractional": [["Si", 0.002, 0.5014, 0.5971], ["Si", 0.1699, 0.8357, 0.5963], ["Si", 0.9981, 0.9995, 0.5971], ["Si", 0.1673, 0.3344, 0.5977], ["Si", 0.3345, 0.6655, 0.5993], ["Si", 0.3366, 0.1662, 0.5973], ["Si", 0.5023, 0.5026, 0.5978], ["Si", 0.6665, 0.835, 0.5988], ["Si", 0.5018, 0.0022, 0.5987], ["Si", 0.671, 0.3368, 0.5974], ["Si", 0.8357, 0.6694, 0.5975], ["Si", 0.8326, 0.1671, 0.5986], ["C", 0.1692, 0.667, 0.5841], ["C", 0.3369, 0.002, 0.5835], ["C", 0.1682, 0.167, 0.5846], ["C", 0.3345, 0.4997, 0.5842], ["C", 0.5001, 0.8339, 0.5851], ["C", 0.5022, 0.3351, 0.5844], ["C", 0.6683, 0.6693, 0.5844], ["C", 0.8322, 0.0009, 0.5844], ["C", 0.6684, 0.1687, 0.5842], ["C", 0.8357, 0.5027, 0.5838], ["C", 0.0008, 0.8348, 0.5834], ["C", 0.9999, 0.3329, 0.5843], ["Si", 0.1674, 0.6665, 0.5428], ["Si", 0.3343, 0.0005, 0.5426], ["Si", 0.167, 0.1667, 0.5429], ["Si", 0.3334, 0.5001, 0.5429], ["Si", 0.4998, 0.8334, 0.5434], ["Si", 0.5002, 0.3335, 0.5428], ["Si", 0.6668, 0.6674, 0.5429], ["Si", 0.8326, 1.0, 0.5429], ["Si", 0.667, 0.1669, 0.543], ["Si", 0.8337, 0.5005, 0.5426], ["Si", 0.9997, 0.8334, 0.5425], ["Si", 0.9998, 0.3331, 0.5429], ["C", 0.1667, 0.5, 0.5291], ["C", 0.3333, 0.8333, 0.5291], ["C", 0.1667, 1.0, 0.5291], ["C", 0.3333, 0.3333, 0.5291], ["C", 0.5, 0.6667, 0.5291], ["C", 0.5, 0.1667, 0.5291], ["C", 0.6667, 0.5, 0.5291], ["C", 0.8333, 0.8333, 0.5291], ["C", 0.6667, 1.0, 0.5291], ["C", 0.8333, 0.3333, 0.5291], ["C", 0.0, 0.6667, 0.5291], ["C", 0.0, 0.1667, 0.5291], ["Si", 0.1667, 0.5, 0.4878], ["Si", 0.3333, 0.8333, 0.4878], ["Si", 0.1667, 1.0, 0.4878], ["Si", 0.3333, 0.3333, 0.4878], ["Si", 0.5, 0.6667, 0.4878], ["Si", 0.5, 0.1667, 0.4878], ["Si", 0.6667, 0.5, 0.4878], ["Si", 0.8333, 0.8333, 0.4878], ["Si", 0.6667, 1.0, 0.4878], ["Si", 0.8333, 0.3333, 0.4878], ["Si", 0.0, 0.6667, 0.4878], ["Si", 0.0, 0.1667, 0.4878], ["C", 0.1667, 0.6667, 0.4741], ["C", 0.3333, 0.0, 0.4741], ["C", 0.1667, 0.1667, 0.4741], ["C", 0.3333, 0.5, 0.4741], ["C", 0.5, 0.8333, 0.4741], ["C", 0.5, 0.3333, 0.4741], ["C", 0.6667, 0.6667, 0.4741], ["C", 0.8333, 0.0, 0.4741], ["C", 0.6667, 0.1667, 0.4741], ["C", 0.8333, 0.5, 0.4741], ["C", 0.0, 0.8333, 0.4741], ["C", 0.0, 0.3333, 0.4741], ["Si", 0.1667, 0.6667, 0.4329], ["Si", 0.3333, 0.0, 0.4329], ["Si", 0.1667, 0.1667, 0.4329], ["Si", 0.3333, 0.5, 0.4329], ["Si", 0.5, 0.8333, 0.4329], ["Si", 0.5, 0.3333, 0.4329], ["Si", 0.6667, 0.6667, 0.4329], ["Si", 0.8333, 0.0, 0.4329], ["Si", 0.6667, 0.1667, 0.4329], ["Si", 0.8333, 0.5, 0.4329], ["Si", 0.0, 0.8333, 0.4329], ["Si", 0.0, 0.3333, 0.4329], ["C", 1.0, 0.5, 0.4193], ["C", 0.1667, 0.8333, 0.4193], ["C", 0.0, 0.0, 0.4193], ["C", 0.1667, 0.3333, 0.4193], ["C", 0.3333, 0.6667, 0.4193], ["C", 0.3333, 0.1667, 0.4193], ["C", 0.5, 0.5, 0.4193], ["C", 0.6667, 0.8333, 0.4193], ["C", 0.5, 1.0, 0.4193], ["C", 0.6667, 0.3333, 0.4193], ["C", 0.8333, 0.6667, 0.4193], ["C", 0.8333, 0.1667, 0.4193], ["Si", 1.0, 0.5, 0.378], ["Si", 0.1667, 0.8333, 0.378], ["Si", 0.0, 0.0, 0.378], ["Si", 0.1667, 0.3333, 0.378], ["Si", 0.3333, 0.6667, 0.378], ["Si", 0.3333, 0.1667, 0.378], ["Si", 0.5, 0.5, 0.378], ["Si", 0.6667, 0.8333, 0.378], ["Si", 0.5, 1.0, 0.378], ["Si", 0.6667, 0.3333, 0.378], ["Si", 0.8333, 0.6667, 0.378], ["Si", 0.8333, 0.1667, 0.378], ["C", 0.1667, 0.6667, 0.3643], ["C", 0.3333, 0.0, 0.3643], ["C", 0.1667, 0.1667, 0.3643], ["C", 0.3333, 0.5, 0.3643], ["C", 0.5, 0.8333, 0.3643], ["C", 0.5, 0.3333, 0.3643], ["C", 0.6667, 0.6667, 0.3643], ["C", 0.8333, 0.0, 0.3643], ["C", 0.6667, 0.1667, 0.3643], ["C", 0.8333, 0.5, 0.3643], ["C", 0.0, 0.8333, 0.3643], ["C", 0.0, 0.3333, 0.3643], ["H", 0.1667, 0.6667, 0.3409], ["H", 0.3333, 0.0, 0.3409], ["H", 0.1667, 0.1667, 0.3409], ["H", 0.3333, 0.5, 0.3409], ["H", 0.5, 0.8333, 0.3409], ["H", 0.5, 0.3333, 0.3409], ["H", 0.6667, 0.6667, 0.3409], ["H", 0.8333, 0.0, 0.3409], ["H", 0.6667, 0.1667, 0.3409], ["H", 0.8333, 0.5, 0.3409], ["H", 0.0, 0.8333, 0.3409], ["H", 0.0, 0.3333, 0.3409], ["Si", 0.0002, 0.5032, 0.9993], ["Si", 0.1642, 0.8363, 0.0011], ["Si", 0.001, 0.0025, 0.0009], ["Si", 0.167, 0.3382, 0.9989], ["Si", 0.3322, 0.6694, 0.0], ["Si", 0.3358, 0.1732, 0.9999], ["Si", 0.4998, 0.5033, 0.9986], ["Si", 0.6655, 0.8347, 0.001], ["Si", 0.5003, 0.0039, 0.0011], ["Si", 0.6665, 0.339, 0.9991], ["Si", 0.8325, 0.6701, 0.9999], ["Si", 0.8366, 0.1716, 1.0], ["C", 0.1659, 0.6692, 0.0137], ["C", 0.333, 0.0043, 0.0137], ["C", 0.1678, 0.1713, 0.0131], ["C", 0.3336, 0.5025, 0.013], ["C", 0.4992, 0.8359, 0.0139], ["C", 0.501, 0.3379, 0.0133], ["C", 0.6653, 0.6677, 0.0137], ["C", 0.8337, 0.003, 0.0137], ["C", 0.6686, 0.1719, 0.0131], ["C", 0.8336, 0.5029, 0.0131], ["C", 0.9983, 0.8354, 0.0144], ["C", 0.0018, 0.3375, 0.0133], ["Si", 0.1664, 0.6668, 0.0549], ["Si", 0.3332, 0.0008, 0.0551], ["Si", 0.167, 0.1678, 0.0548], ["Si", 0.3334, 0.5002, 0.0546], ["Si", 0.4996, 0.8335, 0.0551], ["Si", 0.5003, 0.3344, 0.0547], ["Si", 0.6661, 0.6663, 0.0549], ["Si", 0.8334, 0.0006, 0.055], ["Si", 0.6673, 0.168, 0.0548], ["Si", 0.8333, 0.5003, 0.0547], ["Si", 0.9994, 0.8334, 0.0553], ["Si", 0.0005, 0.3342, 0.0548], ["C", 0.1667, 0.5, 0.0685], ["C", 0.3333, 0.8333, 0.0685], ["C", 0.1667, 1.0, 0.0685], ["C", 0.3333, 0.3333, 0.0685], ["C", 0.5, 0.6667, 0.0685], ["C", 0.5, 0.1667, 0.0685], ["C", 0.6667, 0.5, 0.0685], ["C", 0.8333, 0.8333, 0.0685], ["C", 0.6667, 1.0, 0.0685], ["C", 0.8333, 0.3333, 0.0685], ["C", 0.0, 0.6667, 0.0685], ["C", 0.0, 0.1667, 0.0685], ["Si", 0.1667, 0.5, 0.1098], ["Si", 0.3333, 0.8333, 0.1098], ["Si", 0.1667, 1.0, 0.1098], ["Si", 0.3333, 0.3333, 0.1098], ["Si", 0.5, 0.6667, 0.1098], ["Si", 0.5, 0.1667, 0.1098], ["Si", 0.6667, 0.5, 0.1098], ["Si", 0.8333, 0.8333, 0.1098], ["Si", 0.6667, 1.0, 0.1098], ["Si", 0.8333, 0.3333, 0.1098], ["Si", 0.0, 0.6667, 0.1098], ["Si", 0.0, 0.1667, 0.1098], ["C", 0.1667, 0.6667, 0.1236], ["C", 0.3333, 0.0, 0.1236], ["C", 0.1667, 0.1667, 0.1236], ["C", 0.3333, 0.5, 0.1236], ["C", 0.5, 0.8333, 0.1236], ["C", 0.5, 0.3333, 0.1236], ["C", 0.6667, 0.6667, 0.1236], ["C", 0.8333, 0.0, 0.1236], ["C", 0.6667, 0.1667, 0.1236], ["C", 0.8333, 0.5, 0.1236], ["C", 0.0, 0.8333, 0.1236], ["C", 0.0, 0.3333, 0.1236], ["Si", 0.1667, 0.6667, 0.1647], ["Si", 0.3333, 0.0, 0.1647], ["Si", 0.1667, 0.1667, 0.1647], ["Si", 0.3333, 0.5, 0.1647], ["Si", 0.5, 0.8333, 0.1647], ["Si", 0.5, 0.3333, 0.1647], ["Si", 0.6667, 0.6667, 0.1647], ["Si", 0.8333, 0.0, 0.1647], ["Si", 0.6667, 0.1667, 0.1647], ["Si", 0.8333, 0.5, 0.1647], ["Si", 0.0, 0.8333, 0.1647], ["Si", 0.0, 0.3333, 0.1647], ["C", 1.0, 0.5, 0.1783], ["C", 0.1667, 0.8333, 0.1783], ["C", 0.0, 0.0, 0.1783], ["C", 0.1667, 0.3333, 0.1783], ["C", 0.3333, 0.6667, 0.1783], ["C", 0.3333, 0.1667, 0.1783], ["C", 0.5, 0.5, 0.1783], ["C", 0.6667, 0.8333, 0.1783], ["C", 0.5, 1.0, 0.1783], ["C", 0.6667, 0.3333, 0.1783], ["C", 0.8333, 0.6667, 0.1783], ["C", 0.8333, 0.1667, 0.1783], ["Si", 1.0, 0.5, 0.2196], ["Si", 0.1667, 0.8333, 0.2196], ["Si", 0.0, 0.0, 0.2196], ["Si", 0.1667, 0.3333, 0.2196], ["Si", 0.3333, 0.6667, 0.2196], ["Si", 0.3333, 0.1667, 0.2196], ["Si", 0.5, 0.5, 0.2196], ["Si", 0.6667, 0.8333, 0.2196], ["Si", 0.5, 1.0, 0.2196], ["Si", 0.6667, 0.3333, 0.2196], ["Si", 0.8333, 0.6667, 0.2196], ["Si", 0.8333, 0.1667, 0.2196], ["C", 0.1667, 0.6667, 0.2334], ["C", 0.3333, 0.0, 0.2334], ["C", 0.1667, 0.1667, 0.2334], ["C", 0.3333, 0.5, 0.2334], ["C", 0.5, 0.8333, 0.2334], ["C", 0.5, 0.3333, 0.2334], ["C", 0.6667, 0.6667, 0.2334], ["C", 0.8333, 0.0, 0.2334], ["C", 0.6667, 0.1667, 0.2334], ["C", 0.8333, 0.5, 0.2334], ["C", 0.0, 0.8333, 0.2334], ["C", 0.0, 0.3333, 0.2334], ["H", 0.1667, 0.6667, 0.2567], ["H", 0.3333, 0.0, 0.2567], ["H", 0.1667, 0.1667, 0.2567], ["H", 0.3333, 0.5, 0.2567], ["H", 0.5, 0.8333, 0.2567], ["H", 0.5, 0.3333, 0.2567], ["H", 0.6667, 0.6667, 0.2567], ["H", 0.8333, 0.0, 0.2567], ["H", 0.6667, 0.1667, 0.2567], ["H", 0.8333, 0.5, 0.2567], ["H", 0.0, 0.8333, 0.2567], ["H", 0.0, 0.3333, 0.2567], ["O", 0.1697, 0.8425, 0.6313], ["O", 0.4307, 0.8793, 0.7898], ["O", 0.6549, 0.663, 0.6844], ["O", 0.8309, 0.6726, 0.9642], ["O", 0.7799, 0.6338, 0.8011], ["Mg", 0.8369, 0.9967, 0.944], ["Y", 0.1802, 0.1905, 0.8798], ["Mg", 0.879, 0.1935, 0.8245], ["O", 0.0042, 0.3211, 0.6844], ["O", 0.5117, 0.0157, 0.6342], ["O", 0.7489, 0.1343, 0.8587], ["O", 0.8338, 0.8364, 0.916], ["Mg", 0.8353, 0.5148, 0.94], ["Mg", 0.4941, 0.3432, 0.9339], ["O", 0.1559, 0.145, 0.6804], ["O", 0.167, 0.3399, 0.9624], ["O", 0.6512, 0.1637, 0.6869], ["Mg", 0.3142, 0.6745, 0.7066], ["O", 0.1288, 0.785, 0.8202], ["O", 0.8521, 0.374, 0.7375], ["O", 0.5022, 0.8443, 0.6928], ["O", 0.8695, 0.5283, 0.8617], ["Mg", 0.6806, 0.5158, 0.6596], ["O", 0.002, 0.1583, 0.9113], ["Y", 0.115, 0.1655, 0.7854], ["O", 0.1779, 0.5441, 0.7365], ["O", 0.3411, 0.1611, 0.634], ["O", 0.3398, 0.1798, 0.9637], ["Y", 0.6869, 0.2554, 0.7753], ["O", 0.6745, 0.9844, 0.9187], ["Mg", 0.1603, 0.505, 0.6584], ["Mg", 0.3226, 0.002, 0.9442], ["Mg", 0.0939, 0.9348, 0.8335], ["O", 0.1502, 0.6554, 0.6836], ["Mg", 0.0238, 0.475, 0.7634], ["O", 0.9166, 0.8645, 0.8566], ["O", 0.0144, 0.1647, 0.7418], ["Mg", 0.4893, 0.0032, 0.7137], ["Y", 0.513, 0.5126, 0.7266], ["O", 0.0016, 0.9336, 0.792], ["Mg", 0.1572, 0.9926, 0.6527], ["O", 0.9099, 0.3671, 0.7989], ["Mg", 0.8361, 0.8294, 0.659], ["Y", 0.6677, 0.3115, 0.8687], ["Mg", 0.6672, 0.6787, 0.9394], ["O", 0.8387, 0.6714, 0.6335], ["Mg", 0.4115, 0.2102, 0.8259], ["O", 0.8827, 0.788, 0.7303], ["O", 0.996, 0.6787, 0.9155], ["Mg", 0.1635, 0.1672, 0.9421], ["Mg", 0.5936, 0.8932, 0.7683], ["O", 0.51, 0.1864, 0.9059], ["Mg", 0.3793, 0.2002, 0.7486], ["O", 0.0039, 0.0034, 0.9649], ["Mg", 0.4987, 0.8371, 0.9415], ["Y", 0.5195, 0.5484, 0.8795], ["O", 0.5063, 0.3774, 0.8521], ["Mg", 0.1657, 0.684, 0.9406], ["Y", 0.0649, 0.9935, 0.7155], ["O", 0.664, 0.3459, 0.9628], ["O", 0.0012, 0.5044, 0.9633], ["O", 0.1621, 0.3333, 0.6338], ["Mg", 0.8693, 0.7057, 0.8877], ["Y", 0.8422, 0.1723, 0.7169], ["O", 0.0018, 0.5018, 0.6331], ["O", 0.304, 0.1305, 0.7886], ["Mg", 0.3477, 0.7282, 0.8921], ["Mg", 0.1687, 0.3679, 0.7195], ["O", 0.3385, 0.5096, 0.6903], ["Mg", 0.7158, 0.8161, 0.7135], ["O", 0.1704, 0.5367, 0.9101], ["O", 0.8437, 0.3589, 0.9126], ["O", 0.6383, 0.0702, 0.7457], ["O", 0.5091, 0.507, 0.6338], ["Y", 0.3387, 0.3358, 0.6631], ["Mg", 0.8984, 0.7494, 0.7692], ["O", 0.1579, 0.8394, 0.9654], ["O", 0.5874, 0.196, 0.8205], ["Mg", 0.6489, 0.991, 0.6604], ["O", 0.0226, 0.8374, 0.6805], ["Mg", 0.3258, 0.9899, 0.887], ["O", 0.0294, 0.6673, 0.7655], ["O", 0.3075, 0.3323, 0.7425], ["O", 0.2978, 0.0017, 0.7312], ["O", 0.6636, 0.833, 0.9654], ["O", 0.335, 0.6503, 0.6346], ["Mg", 0.9944, 0.1603, 0.6583], ["Mg", 0.023, 0.6825, 0.6539], ["Y", 0.2399, 0.8802, 0.7796], ["O", 0.6785, 0.3445, 0.6335], ["O", 0.9917, 0.9978, 0.6331], ["O", 0.5858, 0.7266, 0.747], ["O", 0.4815, 0.6748, 0.9137], ["Mg", 0.0072, 0.8482, 0.9379], ["O", 0.8464, 0.175, 0.9639], ["Mg", 0.0069, 0.3385, 0.9349], ["O", 0.0662, 0.196, 0.8306], ["Y", 0.9382, 0.5836, 0.8171], ["Y", 0.7717, 0.8166, 0.8193], ["O", 0.6163, 0.7786, 0.854], ["Y", 0.6677, 0.169, 0.9337], ["Mg", 0.3261, 0.5096, 0.9369], ["O", 0.3345, 0.856, 0.9203], ["O", 0.3294, 0.6693, 0.9643], ["O", 0.2637, 0.0779, 0.854], ["Mg", 0.5231, 0.1836, 0.6553], ["O", 0.3788, 0.8694, 0.863], ["O", 0.8312, 0.4965, 0.6831], ["Mg", 0.6827, 0.3456, 0.7095], ["O", 0.5221, 0.3435, 0.6855], ["O", 0.4977, 0.0065, 0.9653], ["Mg", 0.9989, 0.5258, 0.8919], ["O", 0.1877, 0.0292, 0.9146], ["Y", 0.9926, 0.631, 0.7149], ["Mg", 0.8462, 0.3437, 0.6578], ["Y", 0.5431, 0.9621, 0.8325], ["O", 0.8342, 0.9912, 0.6881], ["O", 0.8309, 0.1661, 0.635], ["O", 0.3387, 0.3607, 0.9089], ["O", 0.6668, 0.8372, 0.6352], ["O", 0.4989, 0.5044, 0.9624], ["O", 0.5833, 0.3476, 0.7466], ["Mg", 0.5016, 0.6783, 0.6601], ["O", 0.6701, 0.53, 0.9086], ["Y", 0.7936, 0.9719, 0.8832], ["O", 0.7401, 0.9962, 0.802]]}, "structure_after_r2scan": {"lattice_angstrom": [[9.228, 5.328, 0.0], [-9.228, 5.328, 0.0], [0.0, 0.0, 45.853]], "sites_fractional": [["Si", 0.0005, 0.4983, 0.597], ["Si", 0.1686, 0.8326, 0.5964], ["Si", 0.9963, 0.9962, 0.5969], ["Si", 0.1656, 0.3314, 0.5976], ["Si", 0.3329, 0.6625, 0.5993], ["Si", 0.3349, 0.1629, 0.5971], ["Si", 0.501, 0.4997, 0.5977], ["Si", 0.6647, 0.8317, 0.5988], ["Si", 0.5002, 0.999, 0.5986], ["Si", 0.6694, 0.3337, 0.5974], ["Si", 0.8342, 0.6661, 0.5974], ["Si", 0.831, 0.1639, 0.5985], ["C", 0.1678, 0.6644, 0.5841], ["C", 0.3353, 0.999, 0.5834], ["C", 0.1666, 0.1643, 0.5846], ["C", 0.3333, 0.4972, 0.5842], ["C", 0.4987, 0.8312, 0.5851], ["C", 0.5009, 0.3324, 0.5844], ["C", 0.667, 0.6667, 0.5845], ["C", 0.8307, 0.9981, 0.5843], ["C", 0.667, 0.1659, 0.5842], ["C", 0.8345, 0.5, 0.5838], ["C", 0.9996, 0.832, 0.5834], ["C", 0.9986, 0.3303, 0.5842], ["Si", 0.1672, 0.6661, 0.5429], ["Si", 0.3341, 0.9999, 0.5426], ["Si", 0.1668, 0.1662, 0.5429], ["Si", 0.3333, 0.4996, 0.543], ["Si", 0.4996, 0.8328, 0.5434], ["Si", 0.5, 0.333, 0.5429], ["Si", 0.6667, 0.6669, 0.543], ["Si", 0.8323, 0.9995, 0.543], ["Si", 0.6668, 0.1664, 0.543], ["Si", 0.8336, 0.5001, 0.5427], ["Si", 0.9995, 0.8329, 0.5426], ["Si", 0.9995, 0.3326, 0.5429], ["C", 0.1667, 0.5, 0.5291], ["C", 0.3333, 0.8333, 0.5291], ["C", 0.1667, 1.0, 0.5291], ["C", 0.3333, 0.3333, 0.5291], ["C", 0.5, 0.6667, 0.5291], ["C", 0.5, 0.1667, 0.5291], ["C", 0.6667, 0.5, 0.5291], ["C", 0.8333, 0.8333, 0.5291], ["C", 0.6667, 1.0, 0.5291], ["C", 0.8333, 0.3333, 0.5291], ["C", 0.0, 0.6667, 0.5291], ["C", 0.0, 0.1667, 0.5291], ["Si", 0.1667, 0.5, 0.4878], ["Si", 0.3333, 0.8333, 0.4878], ["Si", 0.1667, 1.0, 0.4878], ["Si", 0.3333, 0.3333, 0.4878], ["Si", 0.5, 0.6667, 0.4878], ["Si", 0.5, 0.1667, 0.4878], ["Si", 0.6667, 0.5, 0.4878], ["Si", 0.8333, 0.8333, 0.4878], ["Si", 0.6667, 1.0, 0.4878], ["Si", 0.8333, 0.3333, 0.4878], ["Si", 0.0, 0.6667, 0.4878], ["Si", 0.0, 0.1667, 0.4878], ["C", 0.1667, 0.6667, 0.4741], ["C", 0.3333, 0.0, 0.4741], ["C", 0.1667, 0.1667, 0.4741], ["C", 0.3333, 0.5, 0.4741], ["C", 0.5, 0.8333, 0.4741], ["C", 0.5, 0.3333, 0.4741], ["C", 0.6667, 0.6667, 0.4741], ["C", 0.8333, 0.0, 0.4741], ["C", 0.6667, 0.1667, 0.4741], ["C", 0.8333, 0.5, 0.4741], ["C", 0.0, 0.8333, 0.4741], ["C", 0.0, 0.3333, 0.4741], ["Si", 0.1667, 0.6667, 0.4329], ["Si", 0.3333, 0.0, 0.4329], ["Si", 0.1667, 0.1667, 0.4329], ["Si", 0.3333, 0.5, 0.4329], ["Si", 0.5, 0.8333, 0.4329], ["Si", 0.5, 0.3333, 0.4329], ["Si", 0.6667, 0.6667, 0.4329], ["Si", 0.8333, 0.0, 0.4329], ["Si", 0.6667, 0.1667, 0.4329], ["Si", 0.8333, 0.5, 0.4329], ["Si", 0.0, 0.8333, 0.4329], ["Si", 0.0, 0.3333, 0.4329], ["C", 1.0, 0.5, 0.4193], ["C", 0.1667, 0.8333, 0.4193], ["C", 0.0, 0.0, 0.4193], ["C", 0.1667, 0.3333, 0.4193], ["C", 0.3333, 0.6667, 0.4193], ["C", 0.3333, 0.1667, 0.4193], ["C", 0.5, 0.5, 0.4193], ["C", 0.6667, 0.8333, 0.4193], ["C", 0.5, 1.0, 0.4193], ["C", 0.6667, 0.3333, 0.4193], ["C", 0.8333, 0.6667, 0.4193], ["C", 0.8333, 0.1667, 0.4193], ["Si", 1.0, 0.5, 0.378], ["Si", 0.1667, 0.8333, 0.378], ["Si", 0.0, 0.0, 0.378], ["Si", 0.1667, 0.3333, 0.378], ["Si", 0.3333, 0.6667, 0.378], ["Si", 0.3333, 0.1667, 0.378], ["Si", 0.5, 0.5, 0.378], ["Si", 0.6667, 0.8333, 0.378], ["Si", 0.5, 1.0, 0.378], ["Si", 0.6667, 0.3333, 0.378], ["Si", 0.8333, 0.6667, 0.378], ["Si", 0.8333, 0.1667, 0.378], ["C", 0.1667, 0.6667, 0.3643], ["C", 0.3333, 0.0, 0.3643], ["C", 0.1667, 0.1667, 0.3643], ["C", 0.3333, 0.5, 0.3643], ["C", 0.5, 0.8333, 0.3643], ["C", 0.5, 0.3333, 0.3643], ["C", 0.6667, 0.6667, 0.3643], ["C", 0.8333, 0.0, 0.3643], ["C", 0.6667, 0.1667, 0.3643], ["C", 0.8333, 0.5, 0.3643], ["C", 0.0, 0.8333, 0.3643], ["C", 0.0, 0.3333, 0.3643], ["H", 0.1667, 0.6667, 0.3409], ["H", 0.3333, 0.0, 0.3409], ["H", 0.1667, 0.1667, 0.3409], ["H", 0.3333, 0.5, 0.3409], ["H", 0.5, 0.8333, 0.3409], ["H", 0.5, 0.3333, 0.3409], ["H", 0.6667, 0.6667, 0.3409], ["H", 0.8333, 0.0, 0.3409], ["H", 0.6667, 0.1667, 0.3409], ["H", 0.8333, 0.5, 0.3409], ["H", 0.0, 0.8333, 0.3409], ["H", 0.0, 0.3333, 0.3409], ["Si", 0.9995, 0.5005, 0.9993], ["Si", 0.1635, 0.8336, 0.001], ["Si", 0.0003, 0.9998, 0.0008], ["Si", 0.1661, 0.3352, 0.999], ["Si", 0.3313, 0.6666, 0.0], ["Si", 0.3348, 0.17, 0.9999], ["Si", 0.4988, 0.5006, 0.9987], ["Si", 0.6649, 0.8321, 0.0009], ["Si", 0.499, 0.0008, 0.001], ["Si", 0.6655, 0.3361, 0.9992], ["Si", 0.8318, 0.6675, 0.9999], ["Si", 0.8359, 0.1687, 0.9999], ["C", 0.1653, 0.667, 0.0136], ["C", 0.3322, 0.0017, 0.0137], ["C", 0.1671, 0.1688, 0.0131], ["C", 0.3327, 0.5002, 0.013], ["C", 0.4986, 0.8335, 0.0139], ["C", 0.5001, 0.3354, 0.0133], ["C", 0.6648, 0.6656, 0.0137], ["C", 0.8331, 0.0006, 0.0137], ["C", 0.6677, 0.1692, 0.0129], ["C", 0.8329, 0.5006, 0.0131], ["C", 0.9978, 0.8332, 0.0143], ["C", 0.0008, 0.335, 0.0134], ["Si", 0.1662, 0.6664, 0.0548], ["Si", 0.333, 0.0004, 0.0549], ["Si", 0.1669, 0.1673, 0.0547], ["Si", 0.3332, 0.4997, 0.0545], ["Si", 0.4995, 0.833, 0.055], ["Si", 0.5001, 0.3339, 0.0546], ["Si", 0.666, 0.6659, 0.0548], ["Si", 0.8333, 0.0001, 0.0549], ["Si", 0.6671, 0.1675, 0.0546], ["Si", 0.8332, 0.4999, 0.0545], ["Si", 0.9993, 0.833, 0.0551], ["Si", 0.0003, 0.3337, 0.0547], ["C", 0.1667, 0.5, 0.0685], ["C", 0.3333, 0.8333, 0.0685], ["C", 0.1667, 1.0, 0.0685], ["C", 0.3333, 0.3333, 0.0685], ["C", 0.5, 0.6667, 0.0685], ["C", 0.5, 0.1667, 0.0685], ["C", 0.6667, 0.5, 0.0685], ["C", 0.8333, 0.8333, 0.0685], ["C", 0.6667, 1.0, 0.0685], ["C", 0.8333, 0.3333, 0.0685], ["C", 0.0, 0.6667, 0.0685], ["C", 0.0, 0.1667, 0.0685], ["Si", 0.1667, 0.5, 0.1098], ["Si", 0.3333, 0.8333, 0.1098], ["Si", 0.1667, 1.0, 0.1098], ["Si", 0.3333, 0.3333, 0.1098], ["Si", 0.5, 0.6667, 0.1098], ["Si", 0.5, 0.1667, 0.1098], ["Si", 0.6667, 0.5, 0.1098], ["Si", 0.8333, 0.8333, 0.1098], ["Si", 0.6667, 1.0, 0.1098], ["Si", 0.8333, 0.3333, 0.1098], ["Si", 0.0, 0.6667, 0.1098], ["Si", 0.0, 0.1667, 0.1098], ["C", 0.1667, 0.6667, 0.1236], ["C", 0.3333, 0.0, 0.1236], ["C", 0.1667, 0.1667, 0.1236], ["C", 0.3333, 0.5, 0.1236], ["C", 0.5, 0.8333, 0.1236], ["C", 0.5, 0.3333, 0.1236], ["C", 0.6667, 0.6667, 0.1236], ["C", 0.8333, 0.0, 0.1236], ["C", 0.6667, 0.1667, 0.1236], ["C", 0.8333, 0.5, 0.1236], ["C", 0.0, 0.8333, 0.1236], ["C", 0.0, 0.3333, 0.1236], ["Si", 0.1667, 0.6667, 0.1647], ["Si", 0.3333, 0.0, 0.1647], ["Si", 0.1667, 0.1667, 0.1647], ["Si", 0.3333, 0.5, 0.1647], ["Si", 0.5, 0.8333, 0.1647], ["Si", 0.5, 0.3333, 0.1647], ["Si", 0.6667, 0.6667, 0.1647], ["Si", 0.8333, 0.0, 0.1647], ["Si", 0.6667, 0.1667, 0.1647], ["Si", 0.8333, 0.5, 0.1647], ["Si", 0.0, 0.8333, 0.1647], ["Si", 0.0, 0.3333, 0.1647], ["C", 1.0, 0.5, 0.1783], ["C", 0.1667, 0.8333, 0.1783], ["C", 0.0, 0.0, 0.1783], ["C", 0.1667, 0.3333, 0.1783], ["C", 0.3333, 0.6667, 0.1783], ["C", 0.3333, 0.1667, 0.1783], ["C", 0.5, 0.5, 0.1783], ["C", 0.6667, 0.8333, 0.1783], ["C", 0.5, 1.0, 0.1783], ["C", 0.6667, 0.3333, 0.1783], ["C", 0.8333, 0.6667, 0.1783], ["C", 0.8333, 0.1667, 0.1783], ["Si", 1.0, 0.5, 0.2196], ["Si", 0.1667, 0.8333, 0.2196], ["Si", 0.0, 0.0, 0.2196], ["Si", 0.1667, 0.3333, 0.2196], ["Si", 0.3333, 0.6667, 0.2196], ["Si", 0.3333, 0.1667, 0.2196], ["Si", 0.5, 0.5, 0.2196], ["Si", 0.6667, 0.8333, 0.2196], ["Si", 0.5, 1.0, 0.2196], ["Si", 0.6667, 0.3333, 0.2196], ["Si", 0.8333, 0.6667, 0.2196], ["Si", 0.8333, 0.1667, 0.2196], ["C", 0.1667, 0.6667, 0.2334], ["C", 0.3333, 0.0, 0.2334], ["C", 0.1667, 0.1667, 0.2334], ["C", 0.3333, 0.5, 0.2334], ["C", 0.5, 0.8333, 0.2334], ["C", 0.5, 0.3333, 0.2334], ["C", 0.6667, 0.6667, 0.2334], ["C", 0.8333, 0.0, 0.2334], ["C", 0.6667, 0.1667, 0.2334], ["C", 0.8333, 0.5, 0.2334], ["C", 0.0, 0.8333, 0.2334], ["C", 0.0, 0.3333, 0.2334], ["H", 0.1667, 0.6667, 0.2567], ["H", 0.3333, 0.0, 0.2567], ["H", 0.1667, 0.1667, 0.2567], ["H", 0.3333, 0.5, 0.2567], ["H", 0.5, 0.8333, 0.2567], ["H", 0.5, 0.3333, 0.2567], ["H", 0.6667, 0.6667, 0.2567], ["H", 0.8333, 0.0, 0.2567], ["H", 0.6667, 0.1667, 0.2567], ["H", 0.8333, 0.5, 0.2567], ["H", 0.0, 0.8333, 0.2567], ["H", 0.0, 0.3333, 0.2567], ["O", 0.1673, 0.837, 0.6314], ["O", 0.4272, 0.865, 0.7896], ["O", 0.6513, 0.653, 0.6845], ["O", 0.8298, 0.6684, 0.9641], ["O", 0.7751, 0.6189, 0.8014], ["Mg", 0.8371, 0.9926, 0.9435], ["Y", 0.175, 0.1753, 0.8801], ["Mg", 0.8756, 0.1823, 0.8245], ["O", 0.9998, 0.3105, 0.6845], ["O", 0.5092, 0.0109, 0.634], ["O", 0.745, 0.1238, 0.8584], ["O", 0.8311, 0.8293, 0.9159], ["Mg", 0.8336, 0.5091, 0.9404], ["Mg", 0.4927, 0.3367, 0.9345], ["O", 0.1534, 0.1382, 0.6802], ["O", 0.1657, 0.3351, 0.9626], ["O", 0.6466, 0.1527, 0.6868], ["Mg", 0.307, 0.6609, 0.707], ["O", 0.1247, 0.7699, 0.8202], ["O", 0.8461, 0.3599, 0.7372], ["O", 0.4922, 0.8311, 0.6923], ["O", 0.8652, 0.5152, 0.8615], ["Mg", 0.6773, 0.508, 0.6591], ["O", 0.9994, 0.1507, 0.9116], ["Y", 0.1063, 0.1492, 0.7857], ["O", 0.1808, 0.5283, 0.7378], ["O", 0.3383, 0.1562, 0.6337], ["O", 0.3382, 0.1743, 0.9636], ["Y", 0.684, 0.2421, 0.7748], ["O", 0.6725, 0.9789, 0.9184], ["Mg", 0.1576, 0.4978, 0.6581], ["Mg", 0.3218, 0.997, 0.9437], ["Mg", 0.0882, 0.9189, 0.8336], ["O", 0.1427, 0.6437, 0.6844], ["Mg", 0.0188, 0.4627, 0.7624], ["O", 0.9107, 0.8508, 0.8567], ["O", 0.0075, 0.1484, 0.7418], ["Mg", 0.4844, 0.9897, 0.7134], ["Y", 0.5056, 0.4982, 0.726], ["O", 0.9938, 0.9192, 0.7929], ["Mg", 0.1532, 0.9862, 0.6524], ["O", 0.9072, 0.3546, 0.7984], ["Mg", 0.8322, 0.8233, 0.6585], ["Y", 0.6643, 0.298, 0.8687], ["Mg", 0.6648, 0.673, 0.9396], ["O", 0.8369, 0.6663, 0.6335], ["Mg", 0.4064, 0.1957, 0.826], ["O", 0.8865, 0.7814, 0.7307], ["O", 0.9937, 0.6715, 0.9153], ["Mg", 0.1635, 0.1635, 0.9419], ["Mg", 0.5909, 0.8799, 0.768], ["O", 0.5066, 0.1766, 0.9063], ["Mg", 0.3758, 0.1856, 0.7493], ["O", 0.0033, 1.0, 0.9648], ["Mg", 0.4971, 0.8311, 0.9414], ["Y", 0.5133, 0.5336, 0.8798], ["O", 0.5017, 0.362, 0.8528], ["Mg", 0.1638, 0.6778, 0.9407], ["Y", 0.0682, 0.9891, 0.7156], ["O", 0.6626, 0.3414, 0.9629], ["O", 0.9997, 0.5002, 0.9634], ["O", 0.1596, 0.3276, 0.6338], ["Mg", 0.864, 0.6954, 0.888], ["Y", 0.8374, 0.1601, 0.7166], ["O", 0.9999, 0.4966, 0.6331], ["O", 0.2958, 0.1146, 0.7889], ["Mg", 0.3452, 0.7185, 0.8921], ["Mg", 0.1636, 0.3535, 0.7192], ["O", 0.3339, 0.5002, 0.6899], ["Mg", 0.7207, 0.8033, 0.714], ["O", 0.1678, 0.5284, 0.91], ["O", 0.8414, 0.3519, 0.9128], ["O", 0.6332, 0.0561, 0.7453], ["O", 0.5064, 0.5015, 0.6338], ["Y", 0.3358, 0.3293, 0.6623], ["Mg", 0.8942, 0.737, 0.7697], ["O", 0.1576, 0.8352, 0.9653], ["O", 0.5816, 0.1811, 0.8201], ["Mg", 0.6434, 0.9824, 0.66], ["O", 0.0195, 0.8312, 0.6805], ["Mg", 0.3226, 0.9779, 0.8867], ["O", 0.0251, 0.6551, 0.7653], ["O", 0.3009, 0.3122, 0.7409], ["O", 0.293, 0.986, 0.7319], ["O", 0.6628, 0.8295, 0.9652], ["O", 0.3316, 0.6451, 0.6346], ["Mg", 0.9913, 0.1532, 0.6578], ["Mg", 0.0214, 0.6762, 0.6538], ["Y", 0.2358, 0.8646, 0.7797], ["O", 0.6761, 0.3391, 0.6334], ["O", 0.9888, 0.992, 0.6329], ["O", 0.5881, 0.7144, 0.7471], ["O", 0.4796, 0.6659, 0.9136], ["Mg", 0.0052, 0.8425, 0.9381], ["O", 0.8453, 0.1701, 0.9639], ["Mg", 0.0055, 0.3325, 0.9352], ["O", 0.0618, 0.1837, 0.831], ["Y", 0.9344, 0.5689, 0.817], ["Y", 0.7664, 0.8022, 0.8192], ["O", 0.6109, 0.7651, 0.854], ["Y", 0.6663, 0.1631, 0.9342], ["Mg", 0.3248, 0.503, 0.9375], ["O", 0.3322, 0.8481, 0.92], ["O", 0.3281, 0.6648, 0.9643], ["O", 0.2585, 0.0633, 0.8538], ["Mg", 0.5208, 0.1774, 0.6551], ["O", 0.3745, 0.8567, 0.8624], ["O", 0.8264, 0.4876, 0.6833], ["Mg", 0.6784, 0.3341, 0.7092], ["O", 0.5183, 0.3348, 0.6852], ["O", 0.4953, 0.0006, 0.9652], ["Mg", 0.9955, 0.5176, 0.8921], ["O", 0.184, 0.0207, 0.9145], ["Y", 0.9851, 0.6303, 0.7144], ["Mg", 0.8441, 0.3375, 0.6576], ["Y", 0.5395, 0.9491, 0.832], ["O", 0.8288, 0.9799, 0.6881], ["O", 0.8284, 0.1611, 0.6348], ["O", 0.3336, 0.3501, 0.9095], ["O", 0.6638, 0.8315, 0.6352], ["O", 0.4971, 0.5, 0.9626], ["O", 0.5787, 0.3335, 0.7466], ["Mg", 0.4978, 0.6728, 0.6604], ["O", 0.6668, 0.522, 0.909], ["Y", 0.7877, 0.9607, 0.8829], ["O", 0.7367, 0.983, 0.8022]]}, "definitions": "The barrier for holes is the channel's valence edge less the insulator's, and that for electrons is the insulator's conduction edge less the channel's. By our own rule, the glass's valence edge passes over one filled level for every 20 anions, which in oxides usually puts it 0.2 to 0.7 eV under the highest, and with nitrogen can put it further. Its conduction edge passes over up to as many empty levels that are spread over fewer than ten atoms.", "run_times": ["r²SCAN and HSE06 on the channel's crystal (8 atoms): 8 s on 16 vCPUs (Intel Xeon).", "melt, quench and vibrations of the glass with PET-MAD, 6 runs (116 atoms): 1,567 to 2,259 s each on 4 vCPUs (AMD EPYC).", "r²SCAN relaxation of the glass in the DFT code, 6 runs (116 atoms): 139 to 597 s each on 16 vCPUs (AMD EPYC, Intel Xeon).", "levels of the glass in the DFT code, once with HSE06 and twice with dielectric-dependent PBE0, 6 runs (116 atoms): 293 to 658 s each on 16 vCPUs (AMD EPYC, Intel Xeon).", "melt and quench of the insulator on the channel with PET-MAD, 10 runs (294 atoms): 910 to 2,011 s each on 16 vCPUs (AMD EPYC, Intel Xeon).", "r²SCAN relaxation of the stack in the DFT code, 10 runs (390 atoms): 191 to 438 s each on 16 vCPUs (AMD EPYC, Intel Xeon)."]}